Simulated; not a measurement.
{"formula": "K2UO2I4", "space_group": "C2/m", "property": "refractive index and optical absorption", "method": {"name": "r²SCAN+rVV10 by independent particles, moved to HSE06's gap, without excitons, local fields, phonons or spin–orbit coupling", "program": "dft", "known_error": "In our tests on 54 crystals with direct gaps over 1.2 eV, it missed the refractive index measured below the gap by 3% on average, while Abbe numbers were about a quarter too high, and absorption near the edge was often only half the measured."}, "notes": ["The onsets share the error of HSE06's gap. In our three tests on gaps that end in an empty f level, HSE06 without spin–orbit coupling lay 0 to 1.1 eV above the measured optical gap.", "Coordinates of k are in the reciprocal axes of the conventional cell.", "The remaining notes are on the crystal's structure and ground state.", "Where empty 5f levels set the gap, that in r²SCAN+rVV10 can be far narrower than a hybrid functional's, and we haven't tested it against measurement.", "With spin–orbit coupling a gap in r²SCAN+rVV10 is usually too narrow, so it needn't be nearer the real one than the gap without."], "caution": "Some of these results are doubtful; see the notes after them.", "structure": {"cell": {"a": 12.244, "b": 8.41, "c": 6.029, "beta": 91.16}, "sites": [["K", "4i", 0.3571, 0, 0.2414], ["U", "2a", 0, 0, 0], ["O", "4i", 0.1054, 0, 0.8051], ["I", "8j", 0.1237, 0.2609, 0.2555]], "relaxed_in": "r²SCAN+rVV10", "starting_structure": "a calculated one from the Alexandria database"}, "values": {"refractive_index_at_long_wavelengths": 1.93, "electronic_permittivity": 3.72, "refractive_index_at_589_nm": 2.05, "refractive_index_at_589_nm_by_polarisation": {"at 44° from c": 1.86, "at 45° from a": 2.1, "along b": 2.17}, "birefringence_at_long_wavelengths": 0.185, "birefringence_at_589_nm": 0.315, "abbe_number": null, "onset_of_direct_absorption_at_1_per_μm_eV": 2.6, "onset_above_band_gap_eV": 0.03, "onset_of_direct_absorption_at_10_per_μm_eV": 2.81, "direct_absorption_at_589_nm_per_μm": 0, "efficiency_of_an_ideal_solar_cell_0.5_μm_thick_by_direct_absorption_percent": 10.4}, "ground_state": {"method": "r²SCAN+rVV10", "program": "dft", "energy_above_hull_meV_per_atom": 83, "magnetic_order": "none"}, "notes_on_the_results": {"notes": ["Every transition is moved up by 1.00 eV, which makes the least direct gap 2.59 eV, as in HSE06. That is also its band gap, to within 0.02 eV.", "The transition across r²SCAN+rVV10's least direct gap, at the zone-boundary point k = (0, 0, 0.5), is weak: its Kane energy 2|p|²/m is 0.17 eV, as a mean over polarisations. That is summed over the 2 transitions within about 0.03 eV of the lowest. The first transition at that point whose mean Kane energy is 1 eV or more lies 2.96 eV higher.", "Some polarisation reaches 1 per μm at 2.59 eV, and at 2.80 eV all of them do, a spread of 0.21 eV. The first polarisation lies along b and the last at 44° from c, 90° apart.", "Up to 10 eV, the mean ε₂, smoothed by 0.1 eV, has peaks of 1.9 at 2.9 eV, 0.90 at 4.6 eV, 1.8 at 5.9 eV and 8.5 at 8.9 eV.", "The mean index rises by 0.2065 from 656 to 486 nm, for an Abbe number of 5.1, which doesn't count, since the crystal absorbs at or near those wavelengths.", "Sunlight (AM1.5G) offers 5.4 mA/cm² above the band gap of 2.57 eV, of which a film 500 nm thick on a mirror, with no reflection at its front, absorbs 5.0. With only the radiative loss of a perfect absorber with that gap, a film's efficiency would be 10.4%.", "With an empty 5f shell, the real absorption can begin far under HSE06's gap. UO₃'s begins about 1 eV under it (Wei et al., Chem. Sci. 16, 6744, 2025), and uranyl salts absorb from 2.5 eV (Skrodzki et al., Sci. Rep. 8, 11629, 2018), though our HSE06 gives UO₂F₂ a gap of 5.0 eV. If p, d or f levels of uranium and I form a band edge, spin–orbit coupling mixes them, which can brighten a weak or forbidden transition, though not one that parity forbids, and can shrink the spread between polarisations. r²SCAN+rVV10 misplaces the f levels of uranium, so the transitions from or to them are unreliable.", "Spin–orbit coupling, which is left out, narrows the least direct gap by 0.31 eV, and may move the onsets by as much. A solar cell's efficiency could be far from this one."]}, "run_times": {"this_property": ["HSE06 single point with band energies (9 atoms, 36 k-points, bands at 6 k-points): 2.0 min on 16 vCPUs (Intel Xeon).", "r²SCAN+rVV10 single point with independent-particle optics (9 atoms, 50 k-points, 122 bands, k·p interpolation between the k-points): 2.4 min on 4 vCPUs (Intel Xeon).", "r²SCAN+rVV10 single point with independent-particle optics (9 atoms, 50 k-points, 1 k-point for the optics, 31 empty bands): 54 s on 4 vCPUs (Intel Xeon).", "Together these used 46 vCPU-minutes."]}}